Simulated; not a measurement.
{"formula": "Pd2AsSe3", "space_group": "C2/m", "property": "plasma frequency and Fermi velocity", "method": {"name": "r²SCAN", "program": "The DFT code and BoltzTraP2 26.3.1", "known_error": "In our tests on 28 metals, its plasma frequencies missed the measured ones by 13% in the median and were mostly too high, most of all in the magnets Fe and FeSn, at 1.7 and 2.6 times the measured."}, "notes": ["BoltzTraP2 interpolated the bands from 1860 irreducible k-points. The sums over the Fermi surface are at 300 K, without spin–orbit coupling. The plasma frequency is Drude's, unscreened. All electrons are taken to have one mean free path λ, which isn't calculated. Correlations that make electrons heavier are left out."], "values": {"plasma_frequency_eV": 3.28, "rms_fermi_velocity_1e5_m_per_s": 4.66, "resistivity_times_mean_free_path_1e-16_ohm_m2": 23.8, "lowest_plasma_frequency_eV": 2.5, "highest_plasma_frequency_eV": 3.64, "resistivity_times_mean_free_path_along_best_axis_1e-16_ohm_m2": 20.3, "resistivity_times_mean_free_path_along_worst_axis_1e-16_ohm_m2": 34.7}, "structure": {"cell": {"a": 13.446, "b": 7.501, "c": 4.729, "beta": 92.72}, "sites": [["Pd", "2a", 0, 0, 0], ["Pd", "2b", 0, 0.5, 0], ["Pd", "4e", 0.25, 0.25, 0], ["As", "4i", 0.148, 0, 0.6869], ["Se", "4i", 0.3404, 0, 0.2431], ["Se", "8j", 0.097, 0.231, 0.2759]], "relaxed_in": "r²SCAN", "starting_structure": "a calculated one from the Alexandria database"}, "ground_state": {"method": "r²SCAN", "program": "dft", "energy_above_hull_meV_per_atom": 99, "magnetic_order": "none"}, "notes_on_the_results": {"notes": ["The plasma frequency is 3.64 eV along b, 3.59 at 26° from [101] and 2.50 at 25° from [10−1], with a root mean square of 3.28. On their own k-mesh, these sums have 0.38 states per eV and atom at the Fermi level.", "The resistivity times λ is 20.3 × 10⁻¹⁶ Ω m² along b, 21.0 at 25° from [101] and 34.7 at 27° from [10−1], with a harmonic mean of 23.8."]}, "run_times": {"this_property": ["r²SCAN single point with band energies, 8 runs (12 atoms, 192 k-points): from 29 s (bands at 89 k-points) to 74 s (bands at 930 k-points) on 16 vCPUs (Intel Xeon), summing to 5.8 min.", "BoltzTraP2, band interpolation and Boltzmann transport, 4 runs (12 atoms): from 3 s (5 bands, 89 irreducible k-points) to 13 s (6 bands, 1,860 irreducible k-points) on 4 vCPUs (Intel Xeon), summing to 24 s.", "Together these used 95 vCPU-minutes."]}}